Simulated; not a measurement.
{"material": "amorphous Ba₀.₉Hf₀.₁O₁.₁ on InAlAs₂", "family": "amorphous insulators on silicon, germanium and other cubic channels", "design": {"channel": "InAlAs2", "host": "Ba", "guest": "Hf", "share": 0.1, "nitrogen": 0}, "what": "one cell of amorphous Ba₀.₉Hf₀.₁O₁.₁", "formula": "Ba39Hf4O47", "method": "Quenched from the melt with the learned potential PET-MAD, which also gave the vibrations, and relaxed with its cell in r²SCAN (our DFT code). The gap with vibrations is from one snapshot, so its difference from the gap at rest is noisy. A gap is at Γ. It passes over one filled level for every 20 anions, and up to as many empty ones that are spread over fewer than ten atoms. Our DFT code is version 0.2.0, and VASP is version 6.6.1, in our patched build r10. PET-MAD gives forces in two ways, as the gradient of its energy and by a quicker direct prediction, which needn't agree with it. This cell was quenched with the gradient, and the glasses in the method's own check against measurements with the direct forces. The optical permittivity is from r²SCAN in VASP.", "check_against_measurements": {"summary": "This method failed its check, against internal photoemission from one group on 12 channels and photoemission from seven groups on silicon. Between channels, a change in the insulator's conduction edge over the channel's valence edge was 0.68 eV off (root mean square), where 0.5 was allowed and predicting no change gives 0.70. A change of insulator was 0.69 eV off for electrons, against 0.64, and 0.87 for holes, against 0.92. Without silica, both were about twice as far off as predicting no change. Against internal photoemission, the conduction edges of insulators other than silica lay 0.5 eV too low on silicon, on average, and 0.5 eV too high on germanium. Barriers for holes were 0.7 eV too high on average, and Al₂O₃'s and HfO₂'s on silicon 0.9 to 2.3 eV too high. Nine of the alloy channels weren't compared, SiGe among them. The channel's gap, which the barrier for electrons subtracts, is unchecked, as are the density, the permittivity and the bonds.", "properties": {}}, "caveats": ["By our own rule, a cell is partly crystallised if its cations' strongest Bragg peak is over half a perfect crystal's. Glassy ones have 0.15 to 0.4 of it, and some lie between.", "The hybrid's gaps of these glasses can miss those of real films by about 2 eV either way. Silica's is 9.9 eV against a measured 8.9 (Afanas'ev and Stesmans, 2000)."], "quench_ps": 13.8, "partly_crystallised": false, "density_g_cm3": 5.219, "optical_permittivity_zz": 3.507, "gap_ev": {"r2scan": 2.561, "hse06": 3.453, "dielectric_dependent_pbe0": 4.456, "dielectric_dependent_pbe0_with_vibrations": 4.101}, "cations": {"Ba": {"anions_around": 4.692, "median_bond_angstrom": 2.631}, "Hf": {"anions_around": 4.0, "median_bond_angstrom": 1.951}}, "largest_force_left_ev_angstrom": 0.057, "structure_from_learned_potential": {"lattice_angstrom": [[12.942, 0.0, 0.0], [0.0, 12.942, 0.0], [0.0, 0.0, 12.942]], "sites_fractional": [["O", 0.9201, 0.8777, 0.8401], ["O", 0.7406, 0.1105, 0.7025], ["Ba", 0.0717, 0.0187, 0.4719], ["Ba", 0.2788, 0.6078, 0.9008], ["O", 0.373, 0.8855, 0.1799], ["Ba", 0.834, 0.9552, 0.6504], ["Ba", 0.3938, 0.9427, 0.969], ["Ba", 0.4699, 0.8047, 0.621], ["O", 0.2061, 0.7132, 0.0904], ["Ba", 0.6728, 0.2788, 0.626], ["O", 0.712, 0.9801, 0.9409], ["Ba", 0.5793, 0.061, 0.8046], ["O", 0.4335, 0.7215, 0.0092], ["Ba", 0.3025, 0.3562, 0.1022], ["Ba", 0.3731, 0.0817, 0.2266], ["Ba", 0.1933, 0.9274, 0.7307], ["O", 0.4952, 0.8767, 0.4421], ["O", 0.7614, 0.7397, 0.9665], ["O", 0.4666, 0.9022, 0.7907], ["Ba", 0.7883, 0.4725, 0.881], ["Ba", 0.863, 0.2008, 0.3964], ["O", 0.0417, 0.2107, 0.9374], ["O", 0.6183, 0.5635, 0.7965], ["O", 0.7409, 0.2562, 0.9966], ["O", 0.9169, 0.1219, 0.222], ["Hf", 0.8237, 0.8765, 0.9541], ["O", 0.8503, 0.0132, 0.4549], ["O", 0.5277, 0.334, 0.7504], ["O", 0.2529, 0.1417, 0.6985], ["Ba", 0.0929, 0.8285, 0.9719], ["O", 0.1901, 0.4722, 0.9968], ["O", 0.5561, 0.1583, 0.2011], ["O", 0.2033, 0.6553, 0.4042], ["O", 0.7026, 0.9299, 0.2654], ["Ba", 0.6456, 0.0079, 0.4436], ["Ba", 0.5438, 0.549, 0.1215], ["O", 0.1408, 0.4023, 0.7122], ["O", 0.4691, 0.4485, 0.9565], ["O", 0.7575, 0.4397, 0.5295], ["Ba", 0.3395, 0.5098, 0.3485], ["Ba", 0.2885, 0.8454, 0.3898], ["O", 0.032, 0.0036, 0.6523], ["O", 0.2065, 0.9794, 0.9361], ["Ba", 0.2534, 0.1661, 0.9031], ["Ba", 0.7964, 0.5086, 0.3528], ["Ba", 0.8424, 0.6638, 0.13], ["O", 0.6714, 0.801, 0.6726], ["O", 0.0548, 0.8354, 0.3993], ["Ba", 0.7129, 0.0701, 0.1341], ["Ba", 0.8501, 0.165, 0.8636], ["Ba", 0.3274, 0.3245, 0.6661], ["O", 0.7641, 0.3378, 0.2779], ["Ba", 0.0607, 0.1987, 0.6841], ["Ba", 0.7157, 0.613, 0.6315], ["Ba", 0.0972, 0.5507, 0.153], ["O", 0.2814, 0.3976, 0.5], ["O", 0.4628, 0.4083, 0.2155], ["Ba", 0.8719, 0.3139, 0.1234], ["O", 0.8677, 0.571, 0.7388], ["Ba", 0.9775, 0.7238, 0.7208], ["Ba", 0.2085, 0.5524, 0.611], ["Ba", 0.3752, 0.0735, 0.5457], ["Ba", 0.5759, 0.2968, 0.3304], ["Ba", 0.598, 0.7591, 0.8587], ["Ba", 0.1784, 0.2762, 0.3814], ["Ba", 0.5755, 0.7898, 0.2823], ["O", 0.2631, 0.0826, 0.3947], ["O", 0.9147, 0.8885, 0.0752], ["Hf", 0.5003, 0.4686, 0.8106], ["Ba", 0.0699, 0.0936, 0.0875], ["O", 0.9666, 0.6274, 0.301], ["Ba", 0.9404, 0.4321, 0.6137], ["O", 0.2404, 0.1711, 0.1221], ["O", 0.1991, 0.4233, 0.2495], ["O", 0.02, 0.6256, 0.5463], ["O", 0.4476, 0.1268, 0.9434], ["Ba", 0.8942, 0.9219, 0.2855], ["Hf", 0.3484, 0.7446, 0.1314], ["O", 0.8774, 0.3314, 0.7703], ["O", 0.0238, 0.2372, 0.4943], ["O", 0.6878, 0.6266, 0.2363], ["Ba", 0.0483, 0.4031, 0.8888], ["O", 0.2946, 0.8917, 0.5718], ["O", 0.9098, 0.4976, 0.0491], ["Ba", 0.5498, 0.2663, 0.027], ["Hf", 0.0556, 0.6851, 0.411], ["O", 0.1449, 0.7242, 0.8117], ["O", 0.5585, 0.1756, 0.4953], ["O", 0.4139, 0.66, 0.2359], ["O", 0.3795, 0.5264, 0.7393]]}, "structure_after_r2scan": {"lattice_angstrom": [[12.956, 0.038, -0.213], [0.038, 12.651, 0.541], [-0.213, 0.541, 13.268]], "sites_fractional": [["O", 0.9028, 0.8678, 0.8413], ["O", 0.7495, 0.1485, 0.6967], ["Ba", 0.0953, 0.997, 0.4891], ["Ba", 0.2857, 0.6137, 0.9072], ["O", 0.3725, 0.883, 0.1795], ["Ba", 0.8437, 0.9794, 0.666], ["Ba", 0.4044, 0.9731, 0.9671], ["Ba", 0.4568, 0.7813, 0.6313], ["O", 0.1958, 0.7155, 0.0934], ["Ba", 0.6516, 0.3005, 0.6005], ["O", 0.684, 0.9602, 0.9294], ["Ba", 0.585, 0.0347, 0.7606], ["O", 0.425, 0.729, 0.0154], ["Ba", 0.3143, 0.3476, 0.1241], ["Ba", 0.3653, 0.0734, 0.22], ["Ba", 0.2357, 0.9306, 0.7395], ["O", 0.4924, 0.8375, 0.4435], ["O", 0.7501, 0.7243, 0.9725], ["O", 0.4436, 0.892, 0.7938], ["Ba", 0.7995, 0.5421, 0.8794], ["Ba", 0.8655, 0.1806, 0.4001], ["O", 0.0157, 0.2102, 0.9701], ["O", 0.6186, 0.6085, 0.7669], ["O", 0.7307, 0.2421, 0.0113], ["O", 0.9139, 0.1119, 0.2308], ["Hf", 0.8077, 0.8661, 0.95], ["O", 0.8559, 0.985, 0.47], ["O", 0.5377, 0.363, 0.7446], ["O", 0.245, 0.1276, 0.6307], ["Ba", 0.0839, 0.8369, 0.9608], ["O", 0.2032, 0.4714, 0.016], ["O", 0.5278, 0.1458, 0.1338], ["O", 0.2104, 0.6343, 0.4032], ["O", 0.6925, 0.9382, 0.2816], ["Ba", 0.6472, 0.9775, 0.4671], ["Ba", 0.5462, 0.5498, 0.1285], ["O", 0.1708, 0.3517, 0.7532], ["O", 0.4957, 0.4847, 0.9356], ["O", 0.7443, 0.4818, 0.5417], ["Ba", 0.3578, 0.4941, 0.3634], ["Ba", 0.2931, 0.826, 0.3885], ["O", 0.0441, 0.9761, 0.667], ["O", 0.2125, 0.9806, 0.9316], ["Ba", 0.2175, 0.1774, 0.9176], ["Ba", 0.7899, 0.5037, 0.3599], ["Ba", 0.8519, 0.666, 0.1424], ["O", 0.6453, 0.8776, 0.6517], ["O", 0.0635, 0.8224, 0.4008], ["Ba", 0.7009, 0.0567, 0.1158], ["Ba", 0.8384, 0.2016, 0.8658], ["Ba", 0.3486, 0.2786, 0.6974], ["O", 0.7643, 0.3299, 0.2875], ["Ba", 0.0687, 0.1867, 0.6764], ["Ba", 0.7155, 0.6734, 0.612], ["Ba", 0.1063, 0.5406, 0.1658], ["O", 0.2995, 0.386, 0.5271], ["O", 0.4745, 0.4023, 0.2329], ["Ba", 0.8642, 0.3134, 0.1259], ["O", 0.8647, 0.6242, 0.7161], ["Ba", 0.0108, 0.7569, 0.6935], ["Ba", 0.2203, 0.5206, 0.6224], ["Ba", 0.3838, 0.0559, 0.524], ["Ba", 0.5852, 0.252, 0.2918], ["Ba", 0.568, 0.7576, 0.8844], ["Ba", 0.1926, 0.266, 0.4177], ["Ba", 0.567, 0.7897, 0.2792], ["O", 0.2634, 0.0688, 0.3822], ["O", 0.892, 0.8838, 0.0725], ["Hf", 0.5099, 0.5026, 0.7895], ["Ba", 0.056, 0.0789, 0.1116], ["O", 0.9686, 0.6131, 0.314], ["Ba", 0.918, 0.4599, 0.6324], ["O", 0.2377, 0.1625, 0.1032], ["O", 0.2176, 0.4028, 0.2665], ["O", 0.0401, 0.6125, 0.5551], ["O", 0.4215, 0.1488, 0.8679], ["Ba", 0.8851, 0.9125, 0.3022], ["Hf", 0.3393, 0.7459, 0.1309], ["O", 0.8832, 0.3835, 0.8054], ["O", 0.0225, 0.2226, 0.498], ["O", 0.6881, 0.6316, 0.2367], ["Ba", 0.0555, 0.4044, 0.9067], ["O", 0.2902, 0.8744, 0.566], ["O", 0.921, 0.5058, 0.0576], ["Ba", 0.5402, 0.2679, 0.9666], ["Hf", 0.0652, 0.6682, 0.4157], ["O", 0.1507, 0.7367, 0.821], ["O", 0.564, 0.1643, 0.4808], ["O", 0.4082, 0.6503, 0.2324], ["O", 0.385, 0.574, 0.7306]]}, "run_times": ["r²SCAN and HSE06 on the channel's crystal in our DFT code (8 atoms): 322 s on 16 vCPUs (Intel Xeon).", "melt and quench of the insulator on the channel with PET-MAD, 10 runs (224 atoms): 438 to 1,034 s each on 16 vCPUs (AMD EPYC, Intel Xeon).", "r²SCAN relaxation of the stack in our DFT code, 10 runs (224 atoms): 404 to 676 s each on 16 vCPUs (AMD EPYC, Intel Xeon).", "melt, quench and vibrations of the glass with PET-MAD, on its energy's gradient, 6 runs (90 atoms): 2,021 to 2,104 s each on 4 vCPUs (AMD EPYC).", "r²SCAN relaxation of the glass in our DFT code, 6 runs (90 atoms): 388 to 1,434 s each on 16 vCPUs (Intel Xeon).", "levels of the glass in our DFT code, once with HSE06 and twice with dielectric-dependent PBE0, 6 runs (90 atoms): 337 to 1,194 s each on 16 vCPUs (AMD EPYC, Intel Xeon)."]}